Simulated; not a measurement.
{"formula": "BaCuRuO5", "space_group": "C2/c", "property": "Bader charges", "method": {"name": "r²SCAN+U (U = 3 eV on Cu), with Bader's analysis of the density", "program": "our DFT code", "known_error": "In our tests on over 100 crystals, our DFT code's and VASP's mean charges of an element differed by 0.01 e in the median, and by about 0.3 e at most, in perchlorates, where our DFT code's match a calculation with all the electrons."}, "notes": ["Sites are numbered by element in the order of the structure's list, and are given only where an element's atoms differ by 0.05 e or more.", "A Bader charge is not an oxidation state: in a salt it's usually smaller, and in an alloy it also counts how the atoms share the space.", "Our own script averages the atoms' charges, and gives any maximum of the density on a bond between two like atoms of a non-metal or metalloid to those atoms.", "Electrons between the atoms, as in an electride, count as an atom's unless the density has a maximum there.", "The remaining notes are on the crystal's structure and ground state.", "r²SCAN+U can choose the wrong magnetic order, or give one to a crystal that really has none."], "caution": "The crystal's structure or ground state is in some doubt; see the notes after the results.", "values": {"mean_charges_e": {"Ba": 1.64, "Cu": 1.15, "Ru": 2.26, "O": -1.01}, "charges_of_unlike_sites_e": {"O1": -0.96, "O2": -1.01, "O3": -1.03}, "mean_basin_volumes_Å3": {"Ba": 22.0, "Cu": 11.6, "Ru": 9.4, "O": 12.9}}, "structure": {"cell": {"a": 6.476, "b": 9.521, "c": 7.297, "beta": 107.35}, "sites": [["Ba", "4e", 0, 0.3382, 0.25], ["Cu", "4e", 0, 0.6882, 0.25], ["Ru", "4a", 0, 0, 0], ["O", "4e", 0, 0.0586, 0.25], ["O", "8f", 0.0811, 0.1857, 0.5868], ["O", "8f", 0.2035, 0.4426, 0.9382]], "relaxed_in": "r²SCAN+U (U = 3 eV on Cu)", "starting_structure": "a calculated one from the Alexandria database"}, "ground_state": {"method": "r²SCAN+U", "program": "our DFT code", "energy_above_hull_meV_per_atom": 120, "magnetic_order": "antiferromagnetic", "kind_of_order_is_decided_in_this_method": false}, "notes_on_the_results": {"notes": ["The remaining notes are on the crystal's structure and ground state.", "The magnetic order is undecided, since the lowest states are too close to rank with confidence.", "The crystal comes out as a metal with its U, which suits insulators: a U favours moments, and an order of charges or orbitals that would open a gap can be missed.", "The ground state leaves out spin–orbit coupling, which is strong on Ru, and can change or remove the moments, and with them the order and any gap."]}, "run_times": {"this_property": ["Our DFT code, r²SCAN+U single point with Bader charges (32 atoms, 216 k-points, spin-polarised): 2.1 min on 16 vCPUs (AMD EPYC)."]}}